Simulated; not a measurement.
{"formula": "Mg3N2", "space_group": "Ia-3", "property": "point defect", "of": {"defect": "P on N's site", "site": ["N", "8a", 0, 0, 0]}, "method": {"name": "r²SCAN supercell at one k-point, searched from several starting structures in PBEsol, corrected for its size, and set against HSE06's band edges", "program": "VASP 6.6.1, with our DFT code for the band edges and the permittivity, and pydefect 0.10.1 for the correction", "known_error": "This sort of defect wasn't checked systematically, but donors' levels deeper than 0.1 eV were 0.4 eV from measured ones on average, and anion vacancies' 0.6 eV; formation energies were 0.5 eV off for Schottky and Frenkel pairs, nearly all in halides, and a like calculation of neutral oxygen vacancies was 0.8 eV off."}, "notes": ["Aligned by the mean electrostatic potential, HSE06's valence-band top lies 0.60 eV below r²SCAN's, and its conduction-band bottom 0.06 eV below r²SCAN's, whose gap is 2.21 eV with the supercell's settings. Unless it is said below, a deep level stays put while those edges move, so its depth changes by that edge's shift.", "N₂ is taken as no richer than at 1000 K and 1 bar, and all else is at 0 K.", "The remaining notes are on the crystal's structure and ground state.", "The gap in r²SCAN is typically 20 to 30% too narrow, by our tests."], "caution": "Some of these results are doubtful; see the notes after them.", "values": {"host_band_gap_eV": 2.75, "stable_charges": [2, 1, 0], "transition_levels": [{"charges": "+2/+1", "above_valence_band_eV": 0.29, "below_conduction_band_eV": 2.47}, {"charges": "+1/0", "above_valence_band_eV": 0.71, "below_conduction_band_eV": 2.05}], "formation_energy_with_fermi_level_at_valence_band_top_eV": {"+2": 0.77, "+1": 1.06, "0": 1.77}, "formation_energy_with_fermi_level_in_mid_gap_eV": 1.77, "growth_for_these_energies": {"favours_the_defect": "most", "chemical_potentials_from_elements_at_0_K_eV": {"P": -1.29, "N": -1.43}, "in_equilibrium_with": ["solid Mg₃PN (structure by analogy)"]}, "unpaired_electrons": {"+2": 2, "+1": 1, "0": 0}, "capture_of_a_carrier": {"charge_before": 1, "captures": "electron", "zero_phonon_line_eV": 2.05, "relaxation_energy_eV": 0.38, "mean_phonon_energy_meV": 63, "huang_rhys_factor": 6.0, "classical_barrier_to_nonradiative_capture_eV": 1.82, "emission_peak_if_radiative_eV": 1.67, "emission_width_at_300_K_eV": 0.4}}, "structure": {"cell": {"a": 9.932}, "sites": [["Mg", "48e", 0.0978, 0.139, 0.6323], ["N", "8a", 0, 0, 0], ["N", "24d", 0.2808, 0, 0.25]], "relaxed_in": "r²SCAN", "starting_structure": "a calculated one from the Materials Project"}, "ground_state": {"method": "r²SCAN", "program": "our DFT code", "energy_above_hull_meV_per_atom": 0, "magnetic_order": "none"}, "notes_on_the_results": {"notes": ["Charges from +2 to −2 were calculated, in a supercell of 80 atoms whose images lie 9.9 Å apart. There, at one mean-value k-point, away from Γ, VASP relaxed 14 defect structures with PBEsol, and then, with r²SCAN, the best at each charge that the defect held. A relaxation stops, often at its first step in the second functional, once it is predicted to gain under 4 meV more in the first or 8 meV in the second, and that gain is counted. One that runs out of steps may have up to 50 meV left. The size correction (after Kumagai and Oba) uses a static permittivity of 9.7. Of two sites it is on the one that is lowest at a charge of 0, by 0.29 eV in PBEsol. Its other charges were started only there, and on another site its levels may differ.", "At a charge of 0, it has 6 Mg at 2.38 Å, where N had 6 Mg at 2.14 Å. At a charge of +1, with one unpaired electron and 79% of the atoms' spin on one P and four N, it has 6 Mg at 2.42 Å, where N had 6 Mg at 2.14 Å. At a charge of +2, with two unpaired electrons, it has 6 Mg at 2.45 Å, where N had 6 Mg at 2.14 Å.", "At a charge of +1 the defect can capture an electron from the conduction-band bottom, which frees 2.05 eV. The atoms then move, by 0.9 amu^½ Å in mass-weighted distance, and give 0.38 eV to phonons, so the emission peaks at 1.67 eV. Of that relaxation, 0.17 eV is the correction for the cell's size, mostly for the ions' polarisation beyond it. The motion and its forces are only those within the cell. By the forces that set off that motion, the phonons' mean energy is 63 meV, and so the Huang–Rhys factor is 6.0. That makes the band 0.37 eV wide at half its height in the cold, and 0.40 eV at 300 K. The two states' parabolas cross 1.8 eV up, which is the classical barrier to capture without light. Any error in HSE06's gap passes into these energies. Stiff modes rule the phonons' mean energy, so the Huang–Rhys factor is a lower bound. In our tests in GaN, this method's emission peaks were 0.15 to 0.9 eV too low.", "That near the valence-band top, and at so high a charge, (+2/+1) may not lie in the gap at all, given the error of the correction for the cell's size.", "The level (+2/+1) lies inside r²SCAN's own valence band, and would leave the gap if it moved with that edge to HSE06's. Each charge's spin was chosen in PBEsol, at a k-point that splits degenerate levels, so a higher one may be the true one. An electron that might trap itself beside it wasn't sought. Only the nearest neighbours are listed, so longer bonds may be left out. HSE06 often makes so wide a gap too narrow, by a few tenths of an eV or, in the widest, by over 2 eV, so levels may lie further from one edge or both than is given, and one just inside the true gap may be missed. The edges' error also passes into the formation energies of charged states, and of those with a shallow or localised carrier."]}, "run_times": {"this_property": ["Our DFT code, r²SCAN single point (40 atoms, 3×3×3 k-mesh): 6 s on 4 vCPUs (Intel Xeon).", "Our DFT code, HSE06 single point with band energies (40 atoms, 3×3×3 k-mesh, bands at 1 k-point): 51 s on 16 vCPUs (AMD EPYC).", "Our DFT code, r²SCAN single point with band energies (40 atoms, 32 k-points, bands at 4 k-points): 11 s on 4 vCPUs (Intel Xeon).", "Our DFT code, r²SCAN DFPT Γ-point phonons, permittivity and Born charges with their ground state (40 atoms, 32 k-points, 32-point k-mesh for the density and further k-points of its own for the field's response): 98 s on 16 vCPUs (AMD EPYC).", "pydefect, finite-size charge corrections, 19 runs: 2 to 8 s each on 4 vCPUs (AMD EPYC), summing to 63 s.", "Its runs, timed or not, include those on the perfect crystal, and any on an element, but not those behind its hull of competing phases."]}}